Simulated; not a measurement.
{"formula": "SrLaCuTeSe2", "space_group": "Cmcm", "property": "phonon spectrum", "method": {"name": "harmonic phonons by finite displacements in r²SCAN+rVV10", "program": "Our DFT code for the forces and phonopy 4.13 for the interpolation, with our own scripts for the force constants and sums", "known_error": "In our tests of r²SCAN, 11 of 136 crystals with a measured structure had an imaginary mode, and in 7 crystals whose lowest mode was at 20i to 73i cm⁻¹, VASP's lay within 9 cm⁻¹ of it."}, "notes": ["The force constants are from frozen waves at 6 distinct wavevectors, on a superlattice that is at least 8 Å across.", "The LO–TO splitting is from Born charges and ε∞ found by perturbation theory in our DFT code with r²SCAN.", "The optical frequencies at Γ are without the shift of the longitudinal modes.", "The zone's boundary is listed only where a wave doubles the cell.", "The dispersion's lines are in the reciprocal axes of the conventional cell, and run from Γ up to the wave that doubles the primitive cell. A point with * is interpolated, which is least sure for the lowest branches, and can make a real mode imaginary. At ζ = 0 the longitudinal modes have their shift for that direction. On a superlattice under 10 Å across, a low mode with * can be off by half or more, as one was in our test of HfVGe.", "A negative frequency is an imaginary one.", "Wavevectors q are in the reciprocal axes of the conventional cell. After ≡ comes the shortest equivalent one.", "The values leave out spin–orbit coupling.", "The remaining notes are on the crystal's structure and ground state.", "r²SCAN+rVV10 puts Cu's and Ag's filled d levels too high, so such a compound's gap is typically 0.6 to 1.1 eV too narrow, and can close."], "caution": "Some of these results are doubtful; see the notes after them.", "values": {"has_imaginary_modes": true, "most_imaginary_frequency_cm-1": -18, "most_imaginary_at": "q = (1, 0, 0) ≡ (0, 1, 0)", "highest_frequency_cm-1": 202, "optical_frequencies_at_gamma_cm-1": [33, 49, 55, 57, 58, 66, 74, 84, 91, 96, 103, 104, 111, 113, 117, 124, 129, 130, 132, 136, 137, 143, 143, 143, 144, 150, 161, 164, 169, 170, 170, 174, 188], "highest_longitudinal_frequency_at_gamma_cm-1": 202, "frequencies_at_zone_boundary_cm-1": {"q = (1, 0, 0) ≡ (0, 1, 0)": [-18, 22, 40, 56, 57, 58, 58, 58, 65, 65, 76, 81, 87, 97, 99, 103, 118, 121, 127, 130, 132, 136, 140, 143, 146, 146, 147, 147, 150, 159, 162, 165, 171, 179, 182, 191], "q = (0, 0, 1/2)": [9, 9, 29, 29, 47, 47, 64, 64, 76, 76, 88, 88, 98, 98, 99, 99, 114, 114, 129, 129, 134, 134, 136, 136, 144, 144, 145, 145, 164, 164, 169, 169, 172, 172, 190, 190], "q = (1, 0, 1/2) ≡ (0, 1, 1/2)": [36, 36, 48, 48, 48, 48, 58, 58, 63, 63, 84, 84, 92, 92, 94, 94, 120, 120, 128, 128, 135, 135, 140, 140, 142, 142, 146, 146, 160, 160, 166, 166, 175, 175, 187, 187], "q = (1/2, 1/2, 0)": [40, 56, 58, 65, 66, 70, 74, 77, 79, 81, 83, 93, 100, 102, 103, 111, 120, 125, 132, 134, 138, 141, 141, 142, 144, 149, 151, 152, 155, 161, 164, 164, 167, 170, 173, 179], "q = (1/2, 1/2, 1/2)": [56, 56, 63, 63, 67, 67, 76, 76, 81, 81, 86, 86, 96, 96, 103, 103, 124, 124, 132, 132, 140, 140, 143, 143, 146, 146, 153, 153, 158, 158, 164, 164, 168, 168, 176, 176]}, "dispersion_cm-1": {"(ζ, 0, 0)": {"ζ = 0": [0, 0, 0, 33, 49, 55, 57, 58, 68, 74, 84, 91, 96, 103, 104, 111, 113, 117, 124, 129, 130, 132, 136, 137, 143, 143, 143, 150, 161, 164, 169, 170, 170, 174, 188, 200], "ζ = 1/2*": [40, 57, 58, 65, 65, 69, 74, 77, 80, 81, 82, 98, 99, 100, 103, 109, 120, 127, 131, 133, 140, 140, 141, 142, 143, 149, 151, 151, 157, 161, 164, 164, 167, 168, 173, 179], "ζ = 1": [-18, 22, 40, 56, 57, 58, 58, 58, 65, 65, 76, 81, 87, 97, 99, 103, 118, 121, 127, 130, 132, 136, 140, 143, 146, 146, 147, 147, 150, 159, 162, 165, 171, 179, 182, 191]}, "(0, ζ, 0)": {"ζ = 0": [0, 0, 0, 33, 49, 55, 57, 58, 66, 74, 88, 91, 96, 103, 104, 111, 117, 124, 124, 129, 130, 132, 136, 137, 143, 143, 144, 150, 155, 161, 164, 169, 170, 170, 179, 202], "ζ = 1/2*": [-10, 26, 27, 35, 53, 55, 56, 61, 63, 75, 79, 85, 92, 99, 101, 115, 115, 123, 128, 130, 130, 132, 136, 139, 143, 145, 146, 150, 154, 160, 163, 167, 168, 178, 178, 197], "ζ = 1": [-18, 22, 40, 56, 57, 58, 58, 58, 65, 65, 76, 81, 87, 97, 99, 103, 118, 121, 127, 130, 132, 136, 140, 143, 146, 146, 147, 147, 150, 159, 162, 165, 171, 179, 182, 191]}, "(0, 0, ζ)": {"ζ = 0": [0, 0, 0, 33, 49, 55, 57, 58, 66, 79, 84, 91, 96, 103, 104, 113, 114, 117, 124, 129, 130, 132, 136, 137, 143, 143, 144, 148, 161, 164, 169, 169, 170, 174, 188, 193], "ζ = 1/4*": [-6, 15, 20, 31, 41, 55, 60, 64, 66, 81, 82, 93, 97, 102, 103, 103, 113, 114, 129, 129, 131, 133, 136, 137, 143, 143, 144, 147, 162, 164, 169, 170, 170, 173, 188, 192], "ζ = 7/24*": [-6, 18, 20, 33, 39, 55, 60, 66, 66, 82, 82, 94, 97, 101, 102, 102, 114, 114, 129, 129, 132, 133, 135, 137, 143, 143, 144, 147, 162, 164, 169, 170, 170, 173, 189, 192], "ζ = 1/2": [9, 9, 29, 29, 47, 47, 64, 64, 76, 76, 88, 88, 98, 98, 99, 99, 114, 114, 129, 129, 134, 134, 136, 136, 144, 144, 145, 145, 164, 164, 169, 169, 172, 172, 190, 190]}}, "density_of_states": {"bin_width_cm-1": 20, "percent_of_modes": [0, 3, 10, 13, 11, 10, 15, 17, 17, 3, 0], "percent_imaginary": 0.1}, "mean_frequency_cm-1": null, "zero_point_energy_meV_per_atom": null, "vibrational_entropy_J_per_K_mol_atoms": null, "isochoric_heat_capacity_J_per_K_mol_atoms": null}, "structure": {"cell": {"a": 4.245, "b": 13.887, "c": 11.706}, "sites": [["Sr", "4c", 0, 0.2266, 0.25], ["La", "4a", 0, 0, 0], ["Cu", "4c", 0, 0.5255, 0.25], ["Te", "4c", 0, 0.9103, 0.25], ["Se", "8f", 0, 0.3655, 0.584]], "relaxed_in": "r²SCAN+rVV10", "starting_structure": "a calculated one from the Open Quantum Materials Database"}, "ground_state": {"method": "r²SCAN+rVV10", "program": "our DFT code", "energy_above_hull_meV_per_atom": 55, "magnetic_order": "none"}, "notes_on_the_results": {"notes": ["There are imaginary modes at 1 of the 6 wavevectors that were calculated. The lowest calculated mode is 18i cm⁻¹ at the zone-boundary point q = (1, 0, 0) ≡ (0, 1, 0). It has 34% of its kinetic energy on Se, 29% on Sr and 22% on La, and moves the atoms mostly along c. Sr moves furthest. So the crystal would probably distort at 0 K, unless zero-point motion prevents it. Heat can make such a structure stable, which harmonic phonons can't show.", "The sums over the modes don't count as values, since they need every mode to be real. With every imaginary mode taken as a real one of the same size, the sums over the zone give a mean frequency of 116 cm⁻¹, a zero-point energy of 21.5 meV per atom, and at 298 K an entropy of 42.1 and a heat capacity of 24.2 J/(K·mol of atoms)."]}, "run_times": {"this_property": ["Our DFT code, r²SCAN+rVV10 single point (12 atoms, 96 k-points): 17 s on 4 vCPUs (AMD EPYC).", "Our DFT code, r²SCAN+rVV10 single point, 55 runs: from 14 s (12 atoms, 96 k-points) to 54 s (24 atoms, 48 k-points) on 16 vCPUs, summing to 31 min.", "Our DFT code, r²SCAN DFPT permittivity and Born charges with their ground state (12 atoms, 80 k-points, further k-points of its own for the field's response): 53 s on 16 vCPUs (AMD EPYC).", "phonopy, phonon spectrum and thermal properties from given force constants (12 atoms): 3 s on 4 vCPUs (AMD EPYC).", "phonopy, phonon density of states from given force constants (12 atoms): 2 s on 4 vCPUs (AMD EPYC).", "phonopy, phonon dispersion from given force constants (12 atoms): 2 s on 4 vCPUs (AMD EPYC).", "Together these used 8.6 vCPU-hours."]}}